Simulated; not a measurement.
{"formula": "CuV2O6", "space_group": "C2/m", "property": "core-level shift in X-ray photoemission", "of": {"line": "V 2p", "reference": "vanadium, in space group 229"}, "method": {"name": "r²SCAN without spin–orbit coupling, with a core electron taken out of one atom in a supercell of 54 atoms, and the valence electrons relaxed (ΔSCF). Our own script subtracts the reference crystal's result", "program": "VASP 6.6.1, with our DFT code and pydefect 0.10.1 for a charged supercell's images", "known_error": "Our only tests on magnets were ten lines of Fe, Co, Ni, NiO, Co₃Sn₂S₂, CuBi₂O₄ and VN (to which r²SCAN gives moments), of which divalent Cu's lay 1.5 eV below the measured one, and the others from 0.7 below to 0.4 above, while in ionic oxides without moments most lines were about 1 eV too high."}, "notes": ["The hole leaves the supercell charged. The screening part includes a correction of +0.40 eV for its periodic images, with the electrons' permittivity of 5.6 to 6.7 that our DFT code gives in PBEsol+U.", "Counted from the valence band's top, as the known error's measurements of such crystals are too, a shift tells as much of that top as of the atom's charge. Counted from the Fermi level, as most spectra are, the line would lie higher by up to that top's real distance from the conduction band. The top is r²SCAN's, whose error differs between kinds of state, so a small shift between two crystals with unlike tops may be the functional's.", "A positive shift is a higher binding energy than the reference's. The initial-state part is from the level's depth in the ground state, and the screening part is positive where the hole is screened less well than in the reference. Satellites, vibrations and surfaces are left out.", "The level's depth is from the crystal's own cell, and the screening part from two runs of the supercell with the same settings, with the hole and without. There the hole's atom is a species of its own, and the others may have softer PAW files.", "The reference was calculated at its measured structure.", "The remaining notes are on the crystal's structure and ground state.", "r²SCAN can choose the wrong magnetic order, or give one to a crystal that really has none."], "caution": "The crystal's structure or ground state is in some doubt; see the notes after the results.", "values": {"binding_energy_from_the_valence_band_top_eV": 514.72, "binding_energy_shift_eV": 2.62, "initial_state_part_eV": 1.22, "screening_part_eV": 1.4, "counted_from": "the valence band's top", "reference_counted_from": "the Fermi level"}, "structure": {"cell": {"a": 9.199, "b": 3.502, "c": 6.507, "beta": 109.02}, "sites": [["Cu", "2a", 0, 0, 0], ["V", "4i", 0.1986, 0, 0.6646], ["O", "4i", 0.0372, 0, 0.7337], ["O", "4i", 0.3033, 0, 0.4278], ["O", "4i", 0.3464, 0, 0.892]], "relaxed_in": "r²SCAN", "starting_structure": "a calculated one from the Open Quantum Materials Database"}, "ground_state": {"method": "r²SCAN", "program": "our DFT code", "energy_above_hull_meV_per_atom": 8, "magnetic_order": "antiferromagnetic"}, "notes_on_the_results": {"notes": ["The spins were started in the crystal's antiferromagnetic order. The reference, vanadium, is calculated with no moments allowed, so any shift includes what the moments themselves do.", "The remaining notes are on the crystal's structure and ground state.", "The crystal lies 8 meV per atom above another structure of this formula, one from the Materials Project in space group P-1.", "Without a U, the gap in r²SCAN of a compound with moments on an open d shell can be several times too narrow."]}, "run_times": {"this_property": ["Our DFT code, PBEsol+U DFPT permittivity and Born charges with their ground state (18 atoms, 108 k-points, further k-points of its own for the field's response, spin-polarised): 60 s on 16 vCPUs (Intel Xeon).", "pydefect, image-charge correction: 2 s on 4 vCPUs (Intel Xeon).", "Its runs, timed or not, include those on its reference."]}}